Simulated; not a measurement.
{"formula": "SmRu4Sn6", "space_group": "I-42m", "property": "plasma frequency and Fermi velocity", "method": {"name": "r²SCAN", "program": "Our DFT code and BoltzTraP2 26.3.1", "known_error": "In our tests on 28 metals, its plasma frequencies missed the measured ones by 13% in the median and were mostly too high, most of all in the magnets Fe and FeSn, at 1.7 and 2.6 times the measured."}, "notes": ["BoltzTraP2 interpolated the bands from 102 irreducible k-points. The sums over the Fermi surface are at 300 K, without spin–orbit coupling. The plasma frequency is Drude's, unscreened. All electrons are taken to have one mean free path λ, which isn't calculated. Correlations that make electrons heavier are left out.", "The remaining notes are on the crystal's structure and ground state.", "Sm is calculated as trivalent, with its 4f electrons held in the core, so their moment and levels are left out. Its PAW file is pslibrary's, regenerated with an added f projector that was set by agreement with VASP.", "The ground state's values with spin–orbit coupling are our DFT code's without it, plus the changes that VASP finds in r²SCAN, since our DFT code can't add it with our PAW files that hold 4f electrons in the core."], "structure": {"cell": {"a": 6.886, "c": 9.797}, "sites": [["Sm", "2a", 0, 0, 0], ["Ru", "8i", 0.1728, 0.1728, 0.4219], ["Sn", "4c", 0, 0.5, 0], ["Sn", "8i", 0.1759, 0.1759, 0.7053]], "relaxed_in": "r²SCAN", "starting_structure": "a calculated one from the Materials Project"}, "values": {"plasma_frequency_eV": 1.51, "rms_fermi_velocity_1e5_m_per_s": 1.77, "resistivity_times_mean_free_path_1e-16_ohm_m2": 39.6, "lowest_plasma_frequency_eV": 1.4, "highest_plasma_frequency_eV": 1.72, "resistivity_times_mean_free_path_along_best_axis_1e-16_ohm_m2": 30.6, "resistivity_times_mean_free_path_along_worst_axis_1e-16_ohm_m2": 46.3}, "ground_state": {"method": "r²SCAN", "program": "our DFT code", "energy_above_hull_meV_per_atom": 0, "magnetic_order_without_4f_moments": "none"}, "notes_on_the_results": {"notes": ["The plasma frequency is 1.40 eV in the ab plane and 1.72 along c, with a root mean square of 1.51. On their own k-mesh, these sums have 0.59 states per eV and atom at the Fermi level.", "The resistivity times λ is 46.3 × 10⁻¹⁶ Ω m² in the ab plane and 30.6 along c, with a harmonic mean of 39.6."]}, "run_times": {"this_property": ["Our DFT code, r²SCAN single point with band energies (11 atoms, 200 k-points, bands at 40 k-points): 53 s on 4 vCPUs (AMD EPYC).", "Our DFT code, r²SCAN single point with band energies, 2 runs (11 atoms, 200 k-points): 14 s (bands at 102 k-points) and 37 s (bands at 320 k-points) on 16 vCPUs (AMD EPYC).", "BoltzTraP2, band interpolation and Boltzmann transport, 2 runs (11 atoms, 6 bands): 3 s (40 irreducible k-points) and 3 s (102 irreducible k-points) on 4 vCPUs (AMD EPYC).", "Together these used 18 vCPU-minutes."]}}